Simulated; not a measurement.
{"formula": "HfZrO4", "space_group": "P2_1", "property": "point defect", "of": {"defect": "H on O's site", "site": ["O", "2a", 0.428, 0.1387, 0.3662]}, "method": {"name": "DD-RSH-CAM supercell at one k-point, with the atoms relaxed from where r²SCAN left them after a search in PBEsol, and corrected for its size, with r²SCAN's changes of energy in a larger supercell of 192 atoms", "program": "VASP 6.6.1, with our DFT code for the band gap and the permittivities, and pydefect 0.10.1 for the correction", "known_error": "This sort of defect wasn't checked systematically, but donors' levels deeper than 0.1 eV were 0.4 eV from measured ones on average, and anion vacancies' 0.2 eV; those tests had no larger supercell and no relaxation in the hybrid. This method failed a later check on impurities of many sorts, though it would have passed without the cases in Ge. It missed 6 of 24 measured levels, and we allowed at most a fifth. With each missed one put at a band edge, it was off by 19% of the gap on average, and a guess of mid-gap by 28%. That leaves out 82 more, which it hadn't settled or hadn't been run for. Of the 17 in hosts other than Ge it missed 3, and was off by 14%, against that guess's 25%."}, "notes": ["The study in r²SCAN has these doubts. A charge more negative than −1 would be unusual for this defect, and isn't counted. Its last electrons may be trapped on the host's atoms beside it. Whether a charge more negative than −1 is stable isn't known, since that turns on an energy that this method can't give. The hybrid started only from its structures, so a level beside a charge of −2 isn't settled here either.", "Only the nearest neighbours are listed, so longer bonds may be left out. An element's sites are numbered in the order in which the structure lists them.", "The remaining notes are on the crystal's structure and ground state.", "The gap in r²SCAN is typically 20 to 30% too narrow, by our tests."], "caution": "Some of these results are doubtful; see the notes after them.", "structure": {"cell": {"a": 5.051, "b": 5.078, "c": 5.267, "beta": 90.03}, "sites": [["Hf", "2a", 0.2324, 0, 0.032], ["Zr", "2a", 0.2341, 0.5011, 0.4687], ["O", "2a", 0.0367, 0.2498, 0.7327], ["O", "2a", 0.0386, 0.7501, 0.7709], ["O", "2a", 0.428, 0.1387, 0.3662], ["O", "2a", 0.4338, 0.6433, 0.133]], "relaxed_in": "r²SCAN", "starting_structure": "an ordered model of a disordered alloy, made by putting other elements into a structure from the Materials Project or the Crystallography Open Database and relaxing it with the learned potential PET-OMat"}, "values": {"host_band_gap_eV": 6.74, "stable_charges": [1, 0, -1], "further_charges_may_be_stable": true, "transition_levels": [{"charges": "+1/0", "above_valence_band_eV": 5.62, "below_conduction_band_eV": 1.12}, {"charges": "0/-1", "above_valence_band_eV": 5.67, "below_conduction_band_eV": 1.07}], "capture_of_a_carrier": {"charge_before": 0, "captures": "hole", "zero_phonon_line_eV": 5.62, "relaxation_energy_eV": 1.02, "mean_phonon_energy_meV": 67, "huang_rhys_factor": 15.3, "classical_barrier_to_nonradiative_capture_eV": 5.17, "emission_peak_if_radiative_eV": 4.6, "emission_width_at_300_K_eV": 0.66}}, "ground_state": {"method": "r²SCAN", "program": "our DFT code", "energy_above_hull_meV_per_atom": 19, "magnetic_order": "none"}, "notes_on_the_results": {"notes": ["Charges from +1 to −3 were calculated, in a supercell of 96 atoms whose images lie 10.5 Å apart. There, at one mean-value k-point, away from Γ, VASP relaxed 77 defect structures with PBEsol, and then, with r²SCAN, the best at each charge that the defect held. A relaxation stops, often at its first step in the second functional, once it is predicted to gain under 4 meV more in the first or 8 meV in the second, and that gain is counted. One that runs out of steps may have up to 50 meV left. The size correction (after Kumagai and Oba) uses a static permittivity of 20 to 26 by axis. Each of three sites of O had its own search through the charges. The numbers here are for the site O3, on which the defect costs least in r²SCAN, to within 0.05 eV, at a charge of 0. Of the four sites that O has, only three were calculated.", "VASP then relaxed the perfect cell and five of the defect's structures in DD-RSH-CAM, on the same lattice. The perfect cell's atoms moved by up to 0.06 Å, which gained 0.19 eV, and the defect's structures were given the same moves beforehand. The valence-band top is the perfect cell's highest level, moved by r²SCAN's step from its k-point to the true top. The gap of 6.74 eV is DD-RSH-CAM's by our DFT code on r²SCAN's structure, plus the 0.06 eV by which relaxing widened it at the cell's k-point. These values leave out spin–orbit coupling, which narrows the ground state's gap by 0.03 eV. DD-RSH-CAM's share of exact exchange falls from 100% at short range to 20% at long range, which is the inverse of the crystal's electronic permittivity, and is half way between at 0.3 Å. Where a band edge is made of d levels whose shell isn't full, DD-RSH-CAM's gap can be far too wide: by 1 to 3 eV in the monoxides from MnO to NiO (Liu et al., 2020, J. Phys.: Condens. Matter 32, 015502). In our tests it is 0.7 eV too wide in TiO₂, whose shell is empty, and in LiCoO₂, whose cobalt has no moment, it is 6.5 eV where HSE06 gives 4.2.", "With r²SCAN, VASP also relaxed the states that are stable or nearly so in a larger supercell, of 192 atoms whose images lie 14.3 Å apart, and corrected them likewise. That changed their energies by 0.00 eV at +1, +0.01 eV at 0, +0.02 eV at −1, +0.03 eV at −2 and +0.04 eV at −3. DD-RSH-CAM wasn't run in that cell, and its energies at those charges are given the same changes.", "As the Fermi level rises through the gap, the defect's charge seems to go from +1 to 0, then −1, then −2, then −3. (+1/0) lies 5.62 eV above the valence-band top and 1.12 eV below the conduction-band bottom. (0/−1) lies 5.67 eV above the valence-band top and 1.07 eV below the conduction-band bottom. (−1/−2) isn't settled, and came out 5.83 eV above the valence-band top and 0.91 eV below the conduction-band bottom. (−2/−3) isn't settled, and came out 6.20 eV above the valence-band top and 0.54 eV below the conduction-band bottom.", "Counting from the valence-band top, the study from r²SCAN's energies, in HSE06's gap of 5.7 eV, has (+1/0) at 4.83 eV; (0/−1) at 4.83 eV; (−1/−2) at 5.11 eV; (−2/−3) at 5.47 eV. That puts (+1/0) 0.88 eV, (0/−1) 0.87 eV, (−1/−2) 0.59 eV and (−2/−3) 0.24 eV below HSE06's conduction-band bottom. Not all of that study's levels are settled.", "At a charge of +1, it has 2 Zr at 2.12 to 2.21 Å, 1 Hf at 2.30 Å and 1 O at 2.45 Å, where O had 2 Zr at 2.04 to 2.12 Å, 1 Hf at 2.15 Å and 1 O at 2.53 Å. At a charge of 0, with one unpaired electron and 73% of the atoms' spin on one Zr, it has 2 Zr at 2.07 to 2.12 Å, 1 Hf at 2.28 Å and 1 O at 2.41 Å, where O had 2 Zr at 2.04 to 2.12 Å, 1 Hf at 2.15 Å and 1 O at 2.53 Å. At a charge of −1, it has 2 Zr at 2.02 to 2.06 Å, 1 Hf at 2.38 Å and 1 O at 2.46 Å, where O had 2 Zr at 2.04 to 2.12 Å and 1 Hf at 2.15 Å, and lies 0.5 Å off the site. At a charge of −2, with one unpaired electron and 62% of the atoms' spin on one Zr, it has 2 Zr at 1.99 to 2.04 Å and 1 Hf at 2.15 Å, where O had 2 Zr at 2.04 to 2.12 Å and 1 Hf at 2.15 Å, and lies 0.5 Å off the site. At a charge of −3, it has 2 Zr at 1.97 to 2.08 Å and 1 Hf at 2.09 Å, where O had 2 Zr at 2.04 to 2.12 Å and 1 Hf at 2.15 Å, and lies 0.5 Å off the site.", "The defect's own relaxation in DD-RSH-CAM gained 0.01 eV at +1, 0.06 eV at 0, 0.05 eV at −1, 0.08 eV at −2 and 0.06 eV at −3.", "At a charge of 0 the defect can capture a hole from the valence-band top, which frees 5.62 eV. The atoms then move, by 2.3 amu^½ Å in mass-weighted distance, and give 1.02 eV to phonons, so the emission peaks at 4.60 eV. Of that relaxation, 0.31 eV is the correction for the cell's size, mostly for the ions' polarisation beyond it. The motion and its forces are only those within the cell. By the forces that set off that motion, the phonons' mean energy is 67 meV, and so the Huang–Rhys factor is 15. That makes the band 0.62 eV wide at half its height in the cold, and 0.66 eV at 300 K. The two states' parabolas cross 5.2 eV up, which is the classical barrier to capture without light. Any error in DD-RSH-CAM's gap passes into these energies. Stiff modes rule the phonons' mean energy, so the Huang–Rhys factor is a lower bound. This hybrid's light wasn't checked against measurement.", "The levels on the other sites are only for information, and are from r²SCAN's energies in the first supercell, counted from HSE06's valence-band top. On O1 it costs 0.12 eV more in mid-gap, and has (+1/0) at 4.75 eV; (0/−1) at 4.81 eV; (−1/−2) at 5.17 eV; (−2/−3) at 5.37 eV. On O2 it costs 0.21 eV more in mid-gap, and has (+1/−1) at 4.75 eV.", "The charge 0 is stable by only 0.02 eV, which is within this method's error, so it may not be stable at all.", "The functionals r²SCAN, HSE06 and DD-RSH-CAM agree that this defect can turn positive (a donor level) or negative (an acceptor level), but not on its charges: in r²SCAN and DD-RSH-CAM it is stable at a charge of +1, 0 and −1; in HSE06 at +1 and −1. A level counts here however deep it is, and needn't dope the crystal. Further charges may be stable in each. Of the levels that can be compared, (+1/0) differs most: r²SCAN and DD-RSH-CAM put it 85% and 83% of the way up their gaps, and differ by 2% of the gap. These results aren't independent: each hybrid starts from r²SCAN's structures and spins and tries no other charge, and r²SCAN takes HSE06's band edges."]}, "run_times": {"this_property": ["Our DFT code, r²SCAN DFPT permittivity and Born charges with their ground state (12 atoms, 90 k-points, further k-points of its own for the field's response): 8 s on 16 vCPUs (AMD EPYC).", "Our DFT code, RPA@r²SCAN dielectric matrix at one q-point with its ground state (12 atoms, 4 k-points, 1,213 empty bands, 150 eV screening cutoff): 12 s on 16 vCPUs (AMD EPYC).", "Our DFT code, DD-RSH-CAM single point (12 atoms, 36 k-points): 28 s on 16 vCPUs (Intel Xeon).", "Our DFT code, DD-RSH-CAM's screened stand-in single point with band energies (12 atoms, 36 k-points, bands at 9 k-points): 82 s on 16 vCPUs (AMD EPYC).", "Our DFT code, r²SCAN single point (12 atoms, 90 k-points): 17 s on 4 vCPUs (Intel Xeon Platinum 8488C).", "Our DFT code, HSE06 single point with band energies (12 atoms, 36 k-points, bands at 9 k-points): 2.0 min on 16 vCPUs (AMD EPYC).", "Our DFT code, r²SCAN single point with band energies (12 atoms, 128 k-points, bands at 4 k-points): 21 s on 4 vCPUs (Intel Xeon).", "Our DFT code, r²SCAN DFPT Γ-point phonons, permittivity and Born charges with their ground state (12 atoms, 90 k-points, further k-points of its own for the field's response): 1.8 min on 4 vCPUs (Intel Xeon 6975P-C).", "pydefect, finite-size charge corrections, 88 runs: 1 to 6 s each on 4 vCPUs, summing to 3.5 min.", "Its runs, timed or not, include those on the perfect crystal, and the semilocal search for the defect's structures."]}}